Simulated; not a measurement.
{"formula": "FeAmTeO6", "space_group": "P-31c", "property": "Bader charges", "method": {"name": "r²SCAN+U (U = 2.5 eV on Fe), with Bader's analysis of the density", "program": "our DFT code", "known_error": "In our tests on over 100 crystals, our DFT code's and VASP's mean charges of an element differed by 0.01 e in the median, and by about 0.3 e at most, in perchlorates, where our DFT code's match a calculation with all the electrons."}, "notes": ["A Bader charge is not an oxidation state: in a salt it's usually smaller, and in an alloy it also counts how the atoms share the space.", "Our own script averages the atoms' charges, and gives any maximum of the density on a bond between two like atoms of a non-metal or metalloid to those atoms.", "The values leave out spin–orbit coupling.", "The remaining notes are on the crystal's structure and ground state.", "Nearly all the compounds of Am from which the hull is built are copies of like elements' compounds, so a missing competing phase is likelier than usual.", "A partly filled 5f shell has several states in r²SCAN, and a calculation can end in one that is up to 0.1 eV per atom above the lowest, with another gap and another ranking of the magnetic orders. In our tests against measurement, r²SCAN bound trivalent americium too weakly, by about 0.8 eV for each Am atom, and tetravalent by 0.4. So it can make americium divalent where it really isn't.", "The ground state's moments on americium are the spins alone, without the orbital moments that spin–orbit coupling brings. In trivalent americium, the usual kind, the orbital moment cancels the spin, so americium may really have no moment.", "r²SCAN puts the filled 5f levels of americium too high and the empty ones too low, so the real gap may be much wider than r²SCAN's, as it was by 1.5 to 2 eV in our tests of three dioxides.", "The ground state's two gaps alone don't show whether spin–orbit coupling has inverted the bands.", "With spin–orbit coupling a gap in r²SCAN+U is usually too narrow, unless the bands are inverted, so it needn't be nearer the real one than the gap without.", "r²SCAN+U can choose the wrong magnetic order, or give one to a crystal that really has none."], "caution": "The crystal's structure or ground state is in some doubt; see the notes after the results.", "values": {"mean_charges_e": {"Fe": 1.93, "Am": 2.26, "Te": 3.43, "O": -1.27}, "mean_basin_volumes_Å3": {"Fe": 7.6, "Am": 18.4, "Te": 8.4, "O": 14.0}}, "structure": {"cell": {"a": 5.2, "c": 10.088}, "sites": [["Fe", "2c", "1/3", "2/3", 0.25], ["Am", "2b", 0, 0, 0], ["Te", "2d", "2/3", "1/3", 0.25], ["O", "12i", 0.0142, 0.3739, 0.6426]], "relaxed_in": "r²SCAN+U (U = 2.5 eV on Fe)", "starting_structure": "a guess, made by putting other elements into another crystal's structure, with its cell estimated from like compounds, by learned potentials and a fit to DFT's volumes"}, "ground_state": {"method": "r²SCAN+U", "program": "our DFT code", "energy_above_hull_meV_per_atom": 0, "magnetic_order": "ferrimagnetic"}, "notes_on_the_results": {"notes": ["The remaining notes are on the crystal's structure and ground state.", "A distortion to a lower symmetry strains the crystal by up to 0.6% and shifts atoms by up to 0.04 Å, which is averaged out in the structure that is given."]}, "run_times": {"this_property": ["Our DFT code, r²SCAN+U single point with Bader charges (36 atoms, 90 k-points, spin-polarised): 3.1 min on 16 vCPUs (AMD EPYC)."]}}